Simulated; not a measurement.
{"formula": "Cu2ZnSiTe4", "space_group": "I-42m", "property": "point defect", "of": {"defect": "Tb on Cu's site"}, "method": {"name": "HSE06 supercell at one k-point, with the atoms relaxed from where r²SCAN+rVV10 left them after a search in PBEsol, and corrected for its size, with r²SCAN+rVV10's changes of energy in a larger supercell of 128 atoms, with the 4f electrons of Tb held in the core, as many as Tb³⁺ has", "program": "VASP 6.6.1, with our DFT code for the band gap and the permittivities, and pydefect 0.10.1 for the correction", "known_error": "This sort of defect wasn't checked systematically, but donors' levels deeper than 0.1 eV were 0.3 eV from measured ones on average, and anion vacancies' 0.5 eV; any level at which the 4f shell of Tb gains or loses an electron is missing, and so is any charge that needs one; those tests had no larger supercell and no relaxation in the hybrid."}, "notes": ["Charges from +2 to 0 were calculated, in a supercell of 48 atoms whose images lie 11.1 Å apart. There, at one mean-value k-point, away from Γ, VASP relaxed ten defect structures with PBEsol, and then, with r²SCAN+rVV10, the best at each charge that the defect held. A relaxation stops, often at its first step in the second functional, once it is predicted to gain under 4 meV more in the first or 8 meV in the second, and that gain is counted. One that runs out of steps may have up to 50 meV left. The size correction (after Kumagai and Oba) uses a static permittivity of 12.6 to 12.7 by axis.", "The remaining notes are on the crystal's structure and ground state.", "r²SCAN+rVV10 puts Cu's and Ag's filled d levels too high, so such a compound's gap is typically 0.6 to 1.1 eV too narrow, and can close.", "With spin–orbit coupling a gap in r²SCAN+rVV10 is usually too narrow, so it needn't be nearer the real one than the gap without."], "caution": "Some of these results are doubtful; see the notes after them.", "values": {"host_band_gap_eV": 1.14, "stable_charges": [2, 1, 0], "further_charges_may_be_stable": true, "transition_levels": [{"charges": "+2/+1", "above_valence_band_eV": 0.53, "below_conduction_band_eV": 0.61}, {"charges": "+1/0", "above_valence_band_eV": 0.54, "below_conduction_band_eV": 0.6}], "capture_of_a_carrier": {"charge_before": 1, "captures": "electron", "zero_phonon_line_eV": 0.6, "relaxation_energy_eV": 0.37, "mean_phonon_energy_meV": 16, "huang_rhys_factor": 24.0, "classical_barrier_to_nonradiative_capture_eV": 0.04, "emission_peak_if_radiative_eV": null, "emission_width_at_300_K_eV": null}}, "structure": {"cell": {"a": 5.947, "c": 11.842}, "sites": [["Cu", "4d", 0, 0.5, 0.25], ["Zn", "2a", 0, 0, 0], ["Si", "2b", 0, 0, 0.5], ["Te", "8i", 0.2422, 0.2422, 0.3703]], "relaxed_in": "r²SCAN+rVV10", "starting_structure": "a calculated one from the Materials Project"}, "ground_state": {"method": "r²SCAN+rVV10", "program": "our DFT code", "energy_above_hull_meV_per_atom": 11, "magnetic_order": "none"}, "notes_on_the_results": {"notes": ["VASP then relaxed the perfect cell and three of the defect's structures in HSE06, on the same lattice but without dispersion forces. The perfect cell's atoms moved by up to 0.03 Å, which gained 0.10 eV, and the defect's structures were given the same moves beforehand. The valence-band top is the perfect cell's highest level, moved by r²SCAN's step from its k-point to the true top. The gap of 1.14 eV is HSE06's by our DFT code on r²SCAN's structure, plus the 0.11 eV by which relaxing widened it at the cell's k-point. These values leave out spin–orbit coupling, which narrows the ground state's gap by 0.17 eV.", "With r²SCAN+rVV10, VASP also relaxed the states that are stable or nearly so in a larger supercell, of 128 atoms whose images lie 16.8 Å apart, and corrected them likewise. That changed their energies by +0.06 eV at +2, +0.08 eV at +1 and 0.00 eV at 0. HSE06 wasn't run in that cell, and its energies at those charges are given the same changes.", "As the Fermi level rises through the gap, the defect's charge goes from +2 to +1, then 0. (+2/+1) lies 0.53 eV above the valence-band top and 0.61 eV below the conduction-band bottom. (+1/0) lies 0.54 eV above the valence-band top and 0.60 eV below the conduction-band bottom. No negative state was found to be stable in the gap.", "Counting from the valence-band top, the study from r²SCAN+rVV10's energies, in HSE06's gap of 1.03 eV on r²SCAN's structure, has (+2/+1) at 0.46 eV; (+1/0) at 0.56 eV.", "At a charge of +2, it has 1 Cu at 2.87 Å, 6 Te at 2.94 to 3.24 Å, 1 Zn at 3.01 Å and 1 Si at 3.09 Å, where Cu had 4 Te at 2.55 Å (of which 1 Te is now 4.43 Å away), and lies 2.2 Å off the site. At a charge of +1, with one unpaired electron and 41% of the atoms' spin on one Tb, it has 1 Si at 2.76 Å, 1 Cu at 2.86 Å, 6 Te at 2.95 to 3.20 Å and 1 Zn at 2.97 Å, where Cu had 4 Te at 2.55 Å (of which 1 Te is now 4.61 Å away), and lies 2.3 Å off the site. At a charge of 0, it has 1 Si at 2.61 Å, 1 Cu at 2.91 Å, 6 Te at 2.95 to 3.15 Å and 1 Zn at 2.97 Å, where Cu had 4 Te at 2.55 Å (of which 1 Te is now 4.95 Å away), and lies 2.6 Å off the site.", "The defect's own relaxation in HSE06 gained 0.02 eV at +2, 0.02 eV at +1 and 0.05 eV at 0.", "At a charge of +1 the defect can capture an electron from the conduction-band bottom, which frees 0.60 eV. The atoms then move, by 8.7 amu^½ Å in mass-weighted distance, and give 0.37 eV to phonons, so the emission peaks at 0.23 eV. By the forces that set off that motion, the phonons' mean energy is 16 meV, and so the Huang–Rhys factor is 24. That makes the band 0.18 eV wide at half its height in the cold, and 0.33 eV at 300 K. The two states' parabolas cross 0.04 eV up, which is the classical barrier to capture without light. Any error in HSE06's gap passes into these energies. Stiff modes rule the phonons' mean energy, so the Huang–Rhys factor is a lower bound. This isn't the light of a transition within Tb's own d or f shells, which wasn't calculated. By these energies so much of what the capture frees goes to phonons that it would hardly give light, so its peak and width are only for information. In our one test, HSE06 put the emission of C in GaN 0.6 eV too low.", "The 4f electrons of Tb are held in the core, so any band edge, level or trapping that they would bring is left out. No run was made at a negative charge, since the search stops where PBEsol shows no level of the defect's own for more electrons, so such a state isn't ruled out.", "At a charge of +2, +1 and 0 it has moved so far that it is really an interstitial beside a vacancy. Only the nearest neighbours are listed, so longer bonds may be left out.", "The charge +1 is stable by only 0.01 eV, which is within this method's error, so it may not be stable at all."]}, "run_times": {"this_property": ["Our DFT code, r²SCAN single point, 2 runs (8 atoms): 11 s (200 k-points) and 14 s (75 k-points) on 4 vCPUs (Intel Xeon).", "Our DFT code, r²SCAN single point with band energies, 3 runs (8 atoms): from 9 s (5×5×5 k-mesh, bands at 4 k-points) to 24 s (147 k-points, bands at 70 k-points) on 4 vCPUs (Intel Xeon 6975P-C), summing to 44 s.", "Our DFT code, HSE06 single point with band energies (8 atoms, 75 k-points, bands at 3 k-points): 61 s on 16 vCPUs (AMD EPYC).", "Our DFT code, r²SCAN DFPT Γ-point phonons, permittivity and Born charges with their ground state (8 atoms, 200 k-points, further k-points of its own for the field's response): 5.5 min on 4 vCPUs (Intel Xeon Platinum 8488C).", "pydefect, finite-size charge corrections, 12 runs: 2 to 3 s each on 4 vCPUs, summing to 26 s.", "Its runs, timed or not, include those on the perfect crystal, and the semilocal search for the defect's structures."]}}